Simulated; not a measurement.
{"material": "amorphous SiO₂/largely crystalline HfO₂ with an oxide layer of 50% Mg and 50% Tm, at 3.6×10¹⁴ cations/cm²", "family": "thinner and thicker dipole layers between amorphous silica and largely crystalline hafnia", "design": {"dopant": "Mg", "codopant": "Tm", "share": 50, "cations": 4}, "added_cations_1e14_per_cm2": {"Mg": 1.81, "Tm": 1.81}, "method": "Learned potentials made this structure. NEP89 quenched the two films, and PET-MAD relaxed them, and then, with every mass set to 25 u, melted the middle of the stack at 5000 K, held it at 3200 K for 4.5 ps, cooled it to 1400 K in 9 ps and then to 100 K, and relaxed it. r²SCAN in our DFT code at 500 eV (PAW, Γ point, dipole correction) then relaxed it for up to 12 steps, towards 0.12 eV/Å. Atoms tagged 0 stayed where the potentials put them, and those tagged 2 moved as one body. The undoped stacks' and crystalline oxides' values were calculated beforehand in our DFT code, with the same PAW files. A threshold shift is the vacuum step of a blank, which is the same stack with a layer of HfO₂, less this stack's. The learned potential is poor for open 4f shells, so it melted Lu in place of Tm, and only the DFT relaxation tells the two apart. There Tm is trivalent, with its 4f electrons held in the core, so their levels are left out of the gap. The blank's layer has as many cations as this one. What HSE06 adds to the blank is taken from a blank with eight. No cell was tested for whether bonds still join the silica to the hafnia.", "check_against_measurements": "At this dose the method failed its check. With La, Al and Y, mean shifts from the blank were 0.165 V off, where predicting no shift gives 0.166, though the three came out in the measured order. From the stack with no layer, which wasn't the check's zero, they were 0.05 V off. The measured values were interpolated or scaled from other doses, and the other elements and quantities are unchecked at this one. Measured with Mg alone, in other stacks: −0.2 V (Ritzenthaler et al., ICICDT 2015) and −0.5 V (Sato et al., VLSI Symposium 2008), both at unknown doses. No measured shift was compared for Tm.", "limits": "There is no silicon channel, gate metal or fixed charge, and the layer was put at the interface by hand. The potentials have no explicit long-range electrostatics. PET-MAD's energies favour large dipoles more than r²SCAN's do, so it probably exaggerates differences between layers. The slab's free faces can set its gap. The melt's height is fixed by an assumed volume for each oxide, which the added thickness mostly repeats.", "note": "This is one small glass. Its step scatters from glass to glass by 0.6 to 1.2 V, depending on the layer, so only the mean of many is a prediction. A state's shares are as our DFT code divides it among the atoms, and another division would give other shares.", "caution": "Some of these results are doubtful; see the notes after them.", "zero_of_the_shifts": "The blank only adds HfO₂ to HfO₂, which should shift nothing, yet its vacuum step lies 0.21 ± 0.05 V from that of the stack with no layer, for an unknown cause. So the zero of these shifts is unsure by about that much, and those from the blank were mostly more negative than the measured ones.", "threshold_shift_of_all_cells_V": {"mean": -0.26, "standard_error": 0.084, "cells": 127, "mean_from_the_stack_with_no_layer": -0.047}, "r2SCAN": {"vacuum_step_hafnia_less_silica_eV": -0.966, "slab_gap_eV": 4.346, "highest_filled_state_shares": {"Si": 0.0, "O": 0.95, "Hf": 0.05, "Tm": 0.0, "Mg": 0.0}, "lowest_empty_state_shares": {"Si": 0.02, "O": 0.45, "Hf": 0.51, "Tm": 0.01, "Mg": 0.02}, "threshold_shift_V": 0.035, "largest_force_left_eV_per_angstrom": 0.119, "dopants": {"Mg": {"effective_coordination_number": 3.64, "oxygen_bond_angstrom": 1.925, "share_of_its_oxygens_on_Si": 0.62, "share_of_its_oxygens_on_Hf": 0.5}, "Tm": {"effective_coordination_number": 5.33, "oxygen_bond_angstrom": 2.226, "share_of_its_oxygens_on_Si": 0.27, "share_of_its_oxygens_on_Hf": 0.82}}, "Si_O_Si_bridges": 44, "oxygens_on_one_Si": 8, "O_O_bonds": 0}, "structure_from_the_learned_potentials": {"cell_angstrom": [10.5, 10.5, 27.0], "elements": "Si O Si O O Si Si O Si O O O O Si O Si O O O O Si O Si O O Si Si Si O O O O Si O O Si O O O Si O O O Si O Si O O O O O O O Si Si O O O O O O O Si Si Si O Si O O Si O O O Hf O O O Hf Hf O Hf O O O O O O O O O O Hf O O O Hf O O O Hf O O O O O Hf O O O Hf O Hf O Hf Hf O Hf O O O O O Hf Hf O Hf Hf O O O Hf O Hf Hf O O Hf O O O Hf O Hf Hf Tm O Mg Tm O O O O Mg", "tags": "000011000110111111111010000111101010110101001101010011001110000000001100122111212212122122211111112122112221221221221211122211112212211221222111111111111", "positions_angstrom": [[4.75, 7.036, 8.371], [2.42, 5.132, 5.625], [0.911, 1.338, 5.89], [9.968, 1.146, 5.121], [7.423, 0.358, 12.083], [7.352, 5.69, 9.008], [4.015, 5.354, 6.003], [6.361, 6.863, 8.581], [9.177, 10.267, 5.554], [10.2, 8.282, 9.48], [6.784, 1.324, 9.67], [8.077, 5.046, 7.724], [10.039, 4.559, 12.267], [3.165, 10.084, 9.698], [6.646, 4.516, 9.895], [10.258, 8.448, 11.073], [2.593, 4.531, 10.377], [8.823, 8.219, 11.833], [4.413, 0.393, 8.978], [2.176, 8.939, 9.003], [1.5, 4.661, 9.167], [4.184, 5.686, 7.612], [1.591, 7.054, 12.969], [8.884, 2.545, 7.836], [4.571, 6.675, 5.215], [6.017, 2.934, 5.978], [1.333, 4.062, 6.219], [7.321, 1.697, 11.188], [0.783, 7.338, 11.602], [4.868, 5.02, 11.727], [2.079, 8.459, 13.643], [9.097, 10.41, 7.194], [10.022, 3.451, 11.146], [2.568, 8.235, 5.234], [2.092, 0.785, 10.114], [8.727, 3.839, 6.863], [0.396, 9.91, 11.535], [8.588, 2.697, 10.95], [7.56, 3.459, 5.773], [7.618, 7.073, 11.52], [10.188, 4.301, 6.225], [7.385, 5.515, 12.291], [1.618, 2.688, 5.384], [0.97, 7.788, 8.587], [1.29, 6.24, 8.809], [0.574, 0.803, 10.644], [4.386, 8.223, 7.311], [0.458, 2.148, 11.491], [6.209, 0.022, 7.23], [9.852, 0.69, 9.596], [0.701, 8.116, 7.052], [10.209, 9.089, 5.034], [0.091, 4.046, 9.721], [3.257, 4.736, 11.864], [6.171, 10.5, 5.6], [0.667, 1.459, 7.49], [8.231, 6.509, 10.118], [2.93, 6.294, 12.462], [4.099, 7.229, 9.773], [5.818, 1.536, 5.138], [7.659, 10.104, 5.024], [1.819, 3.884, 7.74], [4.148, 8.184, 5.688], [5.887, 1.155, 8.34], [1.2, 8.951, 5.748], [4.926, 4.071, 5.585], [9.696, 1.158, 8.08], [5.078, 9.391, 5.099], [8.576, 7.664, 14.351], [6.336, 4.416, 11.483], [1.77, 10.483, 5.76], [5.759, 2.565, 7.549], [7.836, 5.32, 15.877], [4.368, 2.461, 21.552], [0.368, 9.465, 19.963], [1.727, 4.256, 18.42], [6.459, 2.77, 16.064], [2.275, 9.404, 17.752], [7.034, 7.711, 20.449], [6.524, 9.623, 15.365], [4.371, 5.96, 21.551], [3.225, 0.712, 21.974], [9.539, 1.703, 16.865], [5.667, 7.71, 21.921], [1.2, 1.029, 13.654], [0.37, 5.963, 19.963], [5.619, 9.464, 19.965], [6.963, 7.898, 18.168], [0.415, 4.211, 21.918], [8.144, 2.461, 20.16], [8.147, 5.962, 20.158], [7.911, 9.577, 13.765], [9.844, 4.215, 17.62], [9.781, 7.2, 16.856], [3.531, 9.553, 11.261], [5.501, 2.405, 17.814], [6.786, 0.73, 18.339], [0.546, 6.489, 14.079], [8.475, 4.212, 21.971], [6.817, 6.046, 17.424], [5.616, 2.463, 19.965], [3.226, 7.712, 21.973], [3.887, 0.852, 13.861], [9.298, 3.373, 14.746], [0.365, 2.46, 19.96], [9.62, 2.46, 21.548], [3.224, 4.212, 21.976], [1.945, 5.851, 16.505], [5.666, 4.21, 21.921], [9.623, 9.46, 21.552], [4.12, 8.929, 17.447], [9.619, 5.96, 21.548], [0.418, 0.712, 21.92], [0.415, 5.93, 17.809], [1.783, 4.212, 20.447], [2.896, 9.462, 20.161], [3.405, 5.546, 17.749], [5.619, 5.961, 19.964], [1.231, 9.331, 16.156], [4.081, 3.732, 17.609], [4.829, 0.867, 16.722], [8.477, 0.713, 21.976], [4.37, 9.462, 21.55], [7.033, 0.712, 20.45], [9.792, 9.866, 14.409], [0.755, 2.51, 17.713], [10.05, 1.425, 14.872], [1.306, 2.423, 15.836], [2.894, 2.462, 20.162], [2.897, 5.96, 20.161], [5.951, 9.604, 17.436], [5.666, 0.713, 21.922], [1.783, 0.711, 20.446], [2.536, 10.281, 12.968], [2.905, 3.674, 12.951], [8.145, 9.462, 20.167], [1.785, 7.712, 20.447], [1.774, 0.808, 18.311], [8.476, 7.709, 21.975], [0.417, 7.713, 21.919], [7.032, 4.212, 20.447], [1.811, 7.533, 18.404], [8.319, 3.419, 16.514], [10.419, 8.113, 15.243], [5.824, 1.146, 14.843], [5.024, 6.204, 16.837], [4.455, 7.683, 11.511], [9.052, 5.381, 13.927], [6.342, 2.848, 11.952], [6.984, 4.145, 18.232], [8.031, 1.036, 14.481], [6.33, 7.889, 11.945], [2.498, 2.424, 14.288]]}, "structure_after_r2SCAN": {"cell_angstrom": [10.5, 10.5, 27.0], "elements": "Si O Si O O Si Si O Si O O O O Si O Si O O O O Si O Si O O Si Si Si O O O O Si O O Si O O O Si O O O Si O Si O O O O O O O Si Si O O O O O O O Si Si Si O Si O O Si O O O Hf O O O Hf Hf O Hf O O O O O O O O O O Hf O O O Hf O O O Hf O O O O O Hf O O O Hf O Hf O Hf Hf O Hf O O O O O Hf Hf O Hf Hf O O O Hf O Hf Hf O O Hf O O O Hf O Hf Hf Tm O Mg Tm O O O O Mg", "tags": "000011000110111111111010000111101010110101001101010011001110000000001100122111212212122122211111112122112221221221221211122211112212211221222111111111111", "positions_angstrom": [[4.75, 7.036, 8.371], [2.42, 5.132, 5.625], [0.911, 1.338, 5.89], [9.968, 1.146, 5.121], [7.456, 0.443, 12.163], [7.363, 5.687, 8.994], [4.015, 5.354, 6.003], [6.361, 6.863, 8.581], [9.177, 10.267, 5.554], [10.2, 8.329, 9.462], [6.751, 1.29, 9.698], [8.077, 5.046, 7.724], [10.043, 4.69, 12.09], [3.216, 10.056, 9.678], [6.708, 4.496, 9.885], [10.21, 8.441, 11.056], [2.665, 4.511, 10.275], [8.818, 8.107, 11.835], [4.326, 0.498, 8.898], [2.161, 8.985, 8.989], [1.515, 4.659, 9.144], [4.184, 5.686, 7.612], [1.812, 7.166, 12.803], [8.884, 2.545, 7.836], [4.571, 6.675, 5.215], [6.017, 2.934, 5.978], [1.333, 4.062, 6.219], [7.352, 1.717, 11.184], [0.858, 7.435, 11.533], [4.966, 5.045, 11.632], [2.383, 8.587, 13.346], [9.097, 10.41, 7.194], [10.016, 3.475, 11.097], [2.568, 8.235, 5.234], [2.124, 0.571, 10.553], [8.727, 3.839, 6.863], [0.009, 9.942, 11.676], [8.589, 2.724, 10.846], [7.56, 3.459, 5.773], [7.629, 7.017, 11.436], [10.188, 4.301, 6.225], [7.458, 5.525, 12.279], [1.618, 2.688, 5.384], [0.97, 7.788, 8.587], [1.251, 6.238, 8.817], [0.518, 0.778, 10.83], [4.386, 8.223, 7.311], [0.382, 2.169, 11.61], [6.209, 0.022, 7.23], [9.973, 0.733, 9.595], [0.701, 8.116, 7.052], [10.209, 9.089, 5.034], [0.144, 3.959, 9.668], [3.364, 4.759, 11.725], [6.171, 10.5, 5.6], [0.667, 1.459, 7.49], [8.302, 6.478, 10.052], [3.054, 6.325, 12.248], [3.99, 7.171, 9.711], [5.818, 1.536, 5.138], [7.659, 10.104, 5.024], [1.819, 3.884, 7.74], [4.148, 8.184, 5.688], [5.887, 1.155, 8.34], [1.2, 8.951, 5.748], [4.926, 4.071, 5.585], [9.696, 1.158, 8.08], [5.078, 9.391, 5.099], [9.244, 7.898, 14.305], [6.433, 4.436, 11.481], [1.77, 10.483, 5.76], [5.759, 2.565, 7.549], [8.421, 5.548, 15.853], [5.222, 2.566, 21.32], [1.222, 9.569, 19.732], [2.5, 4.36, 18.17], [7.193, 2.906, 15.836], [3.046, 9.522, 17.557], [7.888, 7.816, 20.217], [7.249, 9.863, 15.169], [5.225, 6.064, 21.319], [4.079, 0.816, 21.742], [10.195, 1.894, 16.688], [6.521, 7.814, 21.689], [1.746, 1.086, 13.451], [1.224, 6.068, 19.731], [6.472, 9.568, 19.733], [7.675, 8.0, 17.949], [1.269, 4.316, 21.686], [8.998, 2.566, 19.928], [9.0, 6.066, 19.926], [8.632, 9.759, 13.719], [10.545, 4.337, 17.546], [10.521, 7.478, 16.871], [3.89, 9.5, 11.082], [6.215, 2.549, 17.588], [7.558, 0.876, 18.102], [0.956, 6.564, 14.015], [9.328, 4.316, 21.739], [7.273, 6.154, 17.358], [6.47, 2.567, 19.733], [4.08, 7.817, 21.741], [4.468, 0.948, 13.652], [9.959, 3.673, 14.672], [1.219, 2.565, 19.729], [10.474, 2.565, 21.316], [4.078, 4.316, 21.744], [2.491, 5.949, 16.214], [6.52, 4.315, 21.689], [10.476, 9.565, 21.32], [4.896, 9.145, 17.289], [10.473, 6.065, 21.316], [1.272, 0.817, 21.688], [1.076, 6.036, 17.629], [2.637, 4.316, 20.216], [3.75, 9.567, 19.929], [3.998, 5.776, 17.433], [6.472, 6.065, 19.732], [2.161, 9.367, 15.896], [4.966, 4.049, 17.463], [5.546, 1.049, 16.476], [9.33, 0.818, 21.744], [5.224, 9.566, 21.318], [7.887, 0.816, 20.218], [10.365, 10.103, 14.727], [1.436, 2.623, 17.54], [10.676, 1.688, 14.678], [1.982, 2.531, 15.668], [3.747, 2.567, 19.931], [3.751, 6.065, 19.929], [6.721, 9.776, 17.235], [6.52, 0.818, 21.691], [2.637, 0.815, 20.214], [3.092, 10.402, 12.764], [3.044, 3.698, 12.809], [8.999, 9.566, 19.935], [2.639, 7.816, 20.215], [2.529, 0.927, 18.084], [9.33, 7.813, 21.743], [1.271, 7.817, 21.687], [7.886, 4.316, 20.215], [2.708, 7.566, 18.16], [8.999, 3.616, 16.424], [11.111, 8.297, 15.216], [6.511, 1.345, 14.508], [5.588, 6.526, 16.559], [4.503, 7.589, 11.411], [9.432, 5.634, 13.865], [6.423, 2.878, 12.002], [7.73, 4.222, 18.072], [8.757, 1.324, 14.103], [6.321, 7.806, 11.708], [3.129, 2.422, 14.156]]}, "notes_on_the_results": {"known_limit": "Where our DFT code holds a lanthanide's 4f shell in the core, it uses pslibrary's PAW files with an added f projector. That projector was set by agreement with VASP, so a repeat in VASP isn't wholly independent. "}, "run_times": ["melt and quench of 2 cells with the learned potential PET-MAD, 64 runs (153 atoms): 1,889 to 3,567 s each on 4 vCPUs (AMD EPYC, Intel Xeon).", "r²SCAN relaxation in our DFT code, 128 runs (153 atoms): 100 to 646 s each on 16 vCPUs (AMD EPYC, Intel Xeon).", "HSE06 single point in our DFT code, 4 runs (153 atoms): 414 to 759 s each on 16 vCPUs (AMD EPYC)."]}